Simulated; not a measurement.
{"formula": "C22H13BrO3", "space_group": "P-1", "property": "Bader charges", "method": {"name": "r²SCAN+rVV10, with Bader's analysis of the density", "program": "our DFT code", "known_error": "In our tests on over 100 crystals, our DFT code's and VASP's mean charges of an element differed by 0.01 e in the median, and by about 0.3 e at most, in perchlorates, where our DFT code's match a calculation with all the electrons."}, "notes": ["Sites are numbered by element in the order of the structure's list, and are given only where an element's atoms differ by 0.05 e or more.", "A Bader charge is not an oxidation state: in a salt it's usually smaller, and in an alloy it also counts how the atoms share the space.", "Our own script averages the atoms' charges, and gives any maximum of the density on a bond between two like atoms of a non-metal or metalloid to those atoms."], "caution": "The crystal's structure or ground state is in some doubt; see the notes after the results.", "structure": {"cell": {"a": 6.825, "b": 10.139, "c": 12.382, "alpha": 75.17, "beta": 76.63, "gamma": 79.74}, "sites": [["C", "2i", 0.0317, 0.2475, 0.453], ["C", "2i", 0.0545, 0.6831, 0.4609], ["C", "2i", 0.0763, 0.8418, 0.5719], ["C", "2i", 0.1816, 0.7556, 0.0382], ["C", "2i", 0.1844, 0.8526, 0.0984], ["C", "2i", 0.2281, 0.79, 0.9195], ["C", "2i", 0.2365, 0.0803, 0.1129], ["C", "2i", 0.235, 0.9834, 0.0416], ["C", "2i", 0.2488, 0.7029, 0.398], ["C", "2i", 0.2698, 0.2203, 0.0517], ["C", "2i", 0.2689, 0.8637, 0.5089], ["C", "2i", 0.2751, 0.9201, 0.8618], ["C", "2i", 0.2801, 0.0193, 0.9215], ["C", "2i", 0.3123, 0.4706, 0.6594], ["C", "2i", 0.3178, 0.2556, 0.9369], ["C", "2i", 0.3272, 0.1583, 0.8671], ["C", "2i", 0.3413, 0.6223, 0.3106], ["C", "2i", 0.3558, 0.7958, 0.4214], ["C", "2i", 0.3691, 0.3914, 0.8636], ["C", "2i", 0.3929, 0.2209, 0.7557], ["C", "2i", 0.4334, 0.3664, 0.7424], ["C", "2i", 0.4471, 0.1683, 0.6509], ["H", "2i", 0.0261, 0.3881, 0.5584], ["H", "2i", 0.0075, 0.8953, 0.6395], ["H", "2i", 0.1422, 0.6542, 0.083], ["H", "2i", 0.1432, 0.8315, 0.1905], ["H", "2i", 0.1831, 0.2628, 0.4046], ["H", "2i", 0.1498, 0.4667, 0.6914], ["H", "2i", 0.2249, 0.7153, 0.8713], ["H", "2i", 0.2355, 0.4691, 0.8702], ["H", "2i", 0.3042, 0.9462, 0.7699], ["H", "2i", 0.3507, 0.9367, 0.5251], ["H", "2i", 0.3513, 0.4487, 0.5745], ["H", "2i", 0.3446, 0.5746, 0.652], ["H", "2i", 0.4876, 0.4286, 0.8896], ["O", "2i", 0.2128, 0.0432, 0.2171], ["O", "2i", 0.2487, 0.5453, 0.2862], ["O", "2i", 0.3403, 0.1019, 0.624], ["Br", "2i", 0.2508, 0.3499, 0.1402]], "relaxed_in": "r²SCAN+rVV10", "starting_structure": "a measured one from the Crystallography Open Database"}, "values": {"mean_charges_e": {"C": 0.12, "H": 0.07, "O": -1.18, "Br": -0.04}, "charges_of_unlike_sites_e": {"C1": -0.01, "C2": -0.02, "C3": -0.03, "C4": -0.03, "C5": -0.03, "C6": -0.03, "C7": 1.03, "C8": -0.04, "C9": -0.05, "C10": -0.11, "C11": -0.02, "C12": -0.02, "C13": 0.0, "C14": -0.04, "C15": 0.02, "C16": 0.01, "C17": 1.01, "C18": -0.05, "C19": 0.0, "C20": -0.07, "C21": 0.03, "C22": 1.04, "H1": 0.08, "H2": 0.13, "H3": 0.06, "H4": 0.08, "H5": 0.08, "H6": 0.05, "H7": 0.05, "H8": 0.05, "H9": 0.12, "H10": 0.12, "H11": 0.01, "H12": 0.04, "H13": 0.08}, "mean_basin_volumes_Å3": {"C": 9.4, "H": 6.6, "O": 18.2, "Br": 35.9}}, "ground_state": {"method": "r²SCAN+rVV10", "program": "our DFT code", "energy_above_hull_meV_per_atom": 238, "magnetic_order": "none"}, "notes_on_the_results": {"notes": ["The basins leave out 4% of the cell, where the density is under 0.001 electrons per bohr³.", "The remaining notes are on the crystal's structure and ground state.", "In our tests on crystals of molecules, so narrow a gap in r²SCAN+rVV10 was typically 25 to 40% narrower than HSE06's, which may itself be too narrow."]}, "run_times": {"this_property": ["Our DFT code, r²SCAN+rVV10 single point with Bader charges (78 atoms, 60 k-points): 1.8 min on 16 vCPUs (Intel Xeon)."]}}